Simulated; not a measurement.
{"formula": "ThO2", "space_group": "Fm-3m", "property": "the elastic constants, and the bulk, shear and Young's moduli", "method": {"name": "small strains, starting from the crystal as relaxed in r²SCAN", "program": "VASP 6.6.1", "run_in": "r²SCAN", "as_run": ["VASP strained the relaxed crystal, in r²SCAN."], "in_general": "The cell is strained slightly along each independent direction, its atoms are relaxed, and the elastic constants are read from the stresses, in the ground state's own method and magnetic order. The moduli are Hill's means for a dense polycrystal at 0 K. They say how a perfect crystal gives at first, and nothing of when it yields or breaks. Our DFT code, VASP or ABINIT gives the forces and stresses, and our own scripts fit the constants to them. Outside our DFT code they also relax the atoms, and they correct VASP's stress for its cutoff."}, "notes": ["VASP strained the relaxed crystal, in r²SCAN."], "values": {"bulk_modulus_in_GPa": 200, "shear_modulus_in_GPa": 94, "Young's_modulus_in_GPa": 244}, "structure": {"cell": {"a": 5.603}, "sites": [["Th", "4a", 0, 0, 0], ["O", "8c", 0.25, 0.25, 0.25]], "relaxed_in": "r²SCAN", "starting_structure": "a measured one from the Crystallography Open Database"}, "notes_on_the_results": {"notes": ["Elastic constants in GPa (atoms relaxed under strains of about 1%): C₁₁ = 372, C₁₂ = 114, C₄₄ = 76.3.", "A polycrystal, by Hill's mean: bulk modulus 200 GPa, shear modulus 94.2 GPa, Young's modulus 244 GPa, Poisson's ratio 0.30."]}, "run_times": {"this_calculation": ["The learned potential PET-OMat, finite-difference Hessian to precondition DFT's relaxation, 2 runs (3 atoms): 9 s each on 4 vCPUs (Intel Xeon).", "VASP, r²SCAN relaxation in a fixed cell for the elastic constants, 2 runs (3 atoms, 432 k-points, 2 steps): 1.7 to 1.8 min each on 4 vCPUs (AMD EPYC).", "Together these used 15 vCPU-minutes."]}}